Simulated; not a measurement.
{"formula": "C6H10N8S2", "space_group": "C2/c", "property": "refractive index and optical absorption", "method": {"name": "r²SCAN+rVV10 by independent particles, moved to HSE06's gap, without excitons, local fields, phonons or spin–orbit coupling", "program": "dft", "known_error": "In our tests on three crystals of molecules or rare-gas atoms the refractive index was 6 to 9% too high, partly because their relaxed cells are denser than the measured ones."}, "notes": ["Local fields, which are strong in a molecule or a molecular ion, would lower the index most along its bonds, and can halve the birefringence.", "The onsets rest on HSE06's gap, which is too narrow in such crystals, and leave out excitons, which lower a real edge and so take back much of that error, or reverse it. In our two tests, that gap lay 0.3 and 0.4 eV above the measured edge of absorption.", "Coordinates of k are in the reciprocal axes of the conventional cell.", "The remaining notes are on the crystal's structure and ground state.", "In a crystal of molecules, the gap in r²SCAN+rVV10 was typically 35 to 45% narrower than by G₀W₀ in our tests."], "values": {"refractive_index_at_long_wavelengths": 1.76, "electronic_permittivity": 3.11, "refractive_index_at_589_nm": 1.79, "refractive_index_at_589_nm_by_polarisation": {"at 36° from c": 1.58, "at 38° from a": 1.89, "at 5° from b": 1.9}, "birefringence_at_long_wavelengths": 0.3, "birefringence_at_589_nm": 0.323, "abbe_number": 35, "onset_of_direct_absorption_at_1_per_μm_eV": 5.12, "onset_above_band_gap_eV": 0.13, "onset_of_direct_absorption_at_10_per_μm_eV": 5.47, "direct_absorption_at_589_nm_per_μm": 0, "efficiency_of_an_ideal_solar_cell_0.5_μm_thick_by_direct_absorption_percent": 0.0}, "structure": {"cell": {"a": 8.391, "b": 13.646, "c": 9.202, "beta": 91.56}, "sites": [["C", "8f", 0.0112, 0.1392, 0.0168], ["C", "8f", 0.0685, 0.4616, 0.1977], ["C", "8f", 0.2047, 0.1563, 0.6788], ["H", "8f", 0.061, 0.0906, 0.4176], ["H", "8f", 0.0665, 0.4725, 0.6308], ["H", "8f", 0.0686, 0.3969, 0.1284], ["H", "8f", 0.0713, 0.1929, 0.0864], ["H", "8f", 0.0984, 0.0968, 0.9576], ["N", "8f", 0.0921, 0.2899, 0.5961], ["N", "8f", 0.0927, 0.1914, 0.5848], ["N", "8f", 0.1996, 0.3122, 0.6933], ["N", "8f", 0.2276, 0.2686, 0.2521], ["S", "8f", 0.2409, 0.0323, 0.7023]], "relaxed_in": "r²SCAN+rVV10", "starting_structure": "a measured one from the Crystallography Open Database"}, "ground_state": {"method": "r²SCAN+rVV10", "program": "dft", "energy_above_hull_meV_per_atom": 294, "magnetic_order": "none"}, "notes_on_the_results": {"notes": ["Every transition is moved up by 0.98 eV, which makes the least direct gap 5.10 eV, as in HSE06. The band gap in HSE06 is 5.00 eV, and without phonons nothing is absorbed between the two.", "The transition across r²SCAN+rVV10's least direct gap, at a point near k = (0.41, 0.03, 0.46), is weak: its Kane energy 2|p|²/m is 0.12 eV, as a mean over polarisations. The first transition at that point whose mean Kane energy is 1 eV or more lies 0.65 eV higher.", "Some polarisation reaches 1 per μm at 5.10 eV, and at 5.35 eV all of them do, a spread of 0.25 eV. The first polarisation lies at 30° from a and the last at 34° from c, 84° apart.", "Up to 12 eV, the mean ε₂, smoothed by 0.1 eV, has 5 peaks, of which the lowest in energy and the most prominent are 2.2 at 5.7 eV, 2.7 at 6.2 eV, 3.5 at 8.0 eV and 3.0 at 11.0 eV.", "The remaining notes are on the crystal's structure and ground state.", "Its volume ends 7% smaller than in the measured structure from which it began. The calculation leaves out thermal and zero-point expansion.", "The crystal's relaxation began in space group P-1 with 52 atoms in the primitive cell, and ended within 0.03 Å of the higher symmetry of space group C2/c."]}, "run_times": {"this_property": ["HSE06 single point with band energies (52 atoms, 12 k-points, bands at 8 k-points): 55 s on 16 vCPUs (Intel Xeon).", "r²SCAN+rVV10 single point with independent-particle optics (52 atoms, 48 k-points, 213 bands, k·p interpolation between the k-points): 69 s on 16 vCPUs (Intel Xeon).", "r²SCAN+rVV10 single point with independent-particle optics (52 atoms, 48 k-points, 1 k-point for the optics, 79 empty bands): 38 s on 16 vCPUs (Intel Xeon).", "Together these used 43 vCPU-minutes."]}}